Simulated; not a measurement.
{"formula": "MnPdTe2", "space_group": "R3m", "property": "one free layer's structure and bands, and the energy to peel it off the crystal", "method": {"name": "r²SCAN+rVV10", "program": "dft", "known_error": "Layers with moments or a Hubbard U are all but untested against measurement, and in our tests of r²SCAN+rVV10 on others its exfoliation energies lay within the wide scatter of measurements for three crystals and 35% under the one measurement for a fourth, and of gapless layers only graphene has been compared, whose work function it put 0.3 eV too low."}, "notes": ["The layer is polar, so its work functions are for its lower face and then its upper one, by the heights in its structure.", "The layer's values leave out spin–orbit coupling.", "The free layer keeps the order of spins that it has within the crystal, and no other was tried.", "r²SCAN can give a metal moments that the real one lacks, so the layer's may be false, and so may the bands that it has with them.", "The shortest contact between the crystal's layers is Te–Te.", "The layer was relaxed with about 14 Å of vacuum between its images, keeping its symmetry, and wasn't tested for distortions or unstable vibrations. Its cell is converged to about 0.3% by its stress, with any steps made between relaxations in fixed cells.", "The space group and the ground state are the bulk crystal's, as are the sizes of the errors in the later notes, though their warnings about the method hold for the layer too.", "The remaining notes are on the crystal's structure and ground state.", "r²SCAN+rVV10 can give a metal moments that are too large, or that the real one lacks, and can choose the wrong order."], "values": {"exfoliation_energy_meV_per_Å2": 26.6, "exfoliation_energy_meV_per_atom": 98, "layer_band_gap_eV": 0.0, "layer_states_at_fermi_level_per_eV_per_atom": 0.53, "layer_work_function_eV": [5.06, 4.91], "layer_step_in_vacuum_level_eV": 0.15, "layer_magnetic_order": "ferromagnetic", "layer_net_moment_μB_per_formula_unit": 3.82, "layer_thickness_between_outermost_nuclei_Å": 3.97, "layer_strain_when_freed_percent": -0.6, "layer_spacing_in_the_crystal_Å": 6.97, "shortest_contact_between_layers_Å": 3.87}, "structure": {"free_layer": {"layer_group_in_its_standard_setting": "p3m1", "cell": {"a": 4.093, "b": 4.093, "gamma": 120.0}, "columns": ["element", "x", "y", "height_Å", "moment_within_its_sphere_μB"], "atoms": [["Mn", 0.0, 0.0, 0.71, 4.02], ["Pd", 0.3333, 0.6667, -0.75, -0.12], ["Te", 0.0, 0.0, -1.984, -0.1], ["Te", 0.3333, 0.6667, 1.984, -0.1]], "relaxed_in": "r²SCAN+rVV10"}, "bulk_crystal": {"cell": {"a": 4.12, "c": 20.916}, "sites": [["Mn", "3a", 0, 0, 0], ["Pd", "3a", 0, 0, 0.2629], ["Te", "3a", 0, 0, 0.3931], ["Te", "3a", 0, 0, 0.8723]], "relaxed_in": "r²SCAN+rVV10", "starting_structure": "a calculated one from the Alexandria database"}}, "ground_state": {"method": "r²SCAN+rVV10", "program": "dft", "energy_above_hull_meV_per_atom": 105, "magnetic_order": "ferromagnetic"}, "run_times": {"this_property": ["r²SCAN+rVV10 single point, 5 runs (4 atoms, 1,960 k-points, spin-polarised): 11 to 55 s each on 16 vCPUs (AMD EPYC), summing to 2.4 min.", "r²SCAN+rVV10 single point, 2 runs (4 atoms, 196 k-points, spin-polarised, cell with vacuum): 17 to 18 s each on 4 vCPUs (AMD EPYC).", "r²SCAN+rVV10 relaxation in a fixed cell, 3 runs (4 atoms, 196 k-points, spin-polarised, cell with vacuum, 4 steps): 11 s each on 16 vCPUs (AMD EPYC), summing to 33 s.", "r²SCAN+rVV10 single point with band energies (4 atoms, 196 k-points, bands at 115 k-points, spin-polarised, cell with vacuum): 14 s on 16 vCPUs (AMD EPYC).", "Together these used 54 vCPU-minutes."]}}